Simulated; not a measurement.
{"formula": "Sc5Sn3Si", "space_group": "P6_3/mcm", "property": "surface energy and work function", "of": {"face": "(0 0 0 1)", "terminations": ["Sc3Sn3, with Sc2Si at 1.51 Å beneath it as cut", "Sc2Si, with Sc3Sn3 at 1.51 Å beneath it as cut"]}, "method": {"name": "r²SCAN on a slab", "program": "dft", "known_error": "In our r²SCAN tests on four faces of Fe and Ni, work functions were 0.25 to 1.0 eV too low, and Fe's mean surface energy matched measurement; other magnets' are untested."}, "notes": ["The slab was started in the crystal's magnetic order, and no other was tried at the face.", "The surface stress is rough: in our test on one face of a metal, it went from 0.8 to 1.9 N/m with the mesh and the thickness.", "The slab's two sides differ, so its energy and stress are their means, and any pair of numbers is in the order of the terminations.", "The slab is bare and stoichiometric. A learned potential (PET-OMat) chose its cut and starting positions, from which r²SCAN relaxed it, with its middle held. A reconstruction may have been missed, and no other thickness was tried.", "The values leave out spin–orbit coupling."], "caution": "The crystal's structure or ground state is in some doubt; see the notes after the results.", "structure": {"cell": {"a": 8.688, "c": 6.027}, "sites": [["Sc", "4d", "1/3", "2/3", 0], ["Sc", "6g", 0.2516, 0, 0.25], ["Sn", "6g", 0.6063, 0, 0.25], ["Si", "2b", 0, 0, 0]], "relaxed_in": "r²SCAN", "starting_structure": "a guess, made by putting other elements into another crystal's structure, and relaxing or resizing it with learned potentials", "slab": {"atoms": 72, "thickness_A": 12.1, "surface_cell": {"a": 8.69, "b": 15.05, "gamma": 90.0}}}, "values": {"mean_surface_energy_J_per_m2": 1.3, "work_function_eV": [4.16, 2.85], "mean_tensile_surface_stress_averaged_over_directions_N_per_m": 0.4, "outer_atoms_move_out_from_slab_middle_A": [{"Sc": -0.17, "Sn": -0.04}, {"Sc": -0.13, "Si": -0.27}]}, "ground_state": {"method": "r²SCAN", "program": "dft", "energy_above_hull_meV_per_atom": 0, "magnetic_order": "antiferromagnetic"}, "notes_on_the_results": {"notes": ["The cut breaks 18.4 Sc–Sn (3.07 to 3.26 Å), 12.2 Sc–Sc (3.01 to 3.64 Å) and 4.6 Sc–Si (2.66 Å) bonds per nm², besides 4.6 Sn–Sn (3.53 Å) contacts, for the two new faces together.", "Another cut of this face gives 1.17 J/m².", "The remaining notes are on the crystal's structure and ground state.", "DFT often gives a metal weak moments that the real one lacks, so this one's may not be real."]}, "run_times": {"this_property": ["The learned potential PET-OMat, first guess at the structure, which DFT may not use (36 atoms): 11 s on 4 vCPUs (AMD EPYC).", "The learned potential PET-OMat, screening and relaxations of candidate slabs, 6 runs: from 8 s (at most 96 atoms) to 2.4 min (at most 96 atoms, 5 faces) on 16 vCPUs, summing to 8.0 min.", "r²SCAN relaxation in a fixed cell, 3 runs (spin-polarised, cell with vacuum): from 3.2 min (36 atoms, 30 k-points, 4 steps) to 10 min (72 atoms, 15 k-points, 5 steps) on 16 vCPUs, summing to 20 min.", "r²SCAN relaxation in a fixed cell, 2 runs (108 atoms, 12 k-points, spin-polarised, cell with vacuum): 13 min (7 steps) and 30 min (6 steps) on 32 vCPUs (Intel Xeon).", "r²SCAN single point, 6 runs (spin-polarised): from 86 s (36 atoms, 315 k-points) to 15 min (72 atoms, 28 k-points, cell with vacuum) on 16 vCPUs, summing to 36 min.", "r²SCAN single point, 2 runs (108 atoms, 24 k-points, spin-polarised, cell with vacuum): 19 min each on 32 vCPUs (Intel Xeon).", "Together these used 60 vCPU-hours.", "These runs were for 5 cuts of its faces together."]}}